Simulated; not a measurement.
{"property": "charge levels of a point defect", "host": "bulk 2H-WSe₂", "formula": "WSe2", "space_group": "P6_3/mmc", "defect": "Cl on a site of Se", "symbol": "Cl_Se", "method": "The defects' values and the gaps are calculated by DFT, and not measured. The main ones are the hybrid HSE06's, with r²SCAN's beside them where those were obtained. The program is the DFT code, a plane-wave PAW code, at 420 eV, with one mean-value k-point in each supercell. In every functional the cell is held at the measured lattice, and the host's sites and the distances between them are r²SCAN's. At each charge r²SCAN relaxed many starts in the small cell (sites, bonds made or broken, spins and random moves), and the best of those in the main cell. HSE06 then relaxed the best few at the charges that might be stable, with further starts where a carrier might settle on one atom. Charged cells have Kumagai and Oba's correction (Phys. Rev. B 89, 195205), by our own code, with the static permittivity. Band edges are the perfect crystal's in the same functional, a hybrid's from a coarse mesh plus r²SCAN's change to a fine one, and they aren't shifted to the measured gap. As a check of the size, r²SCAN's lowest structures were relaxed again in the large cell. There is no spin–orbit coupling, dispersion term or vibrational energy. Each run's spin is collinear and fixed. Open shells with no net spin were tried only on dangling bonds in a covalent crystal, or where some moments had turned over by themselves. Holes on separate anions were mostly tried only with parallel spins, so their net spin is undecided.", "known_error": "Against 60 measured levels of pairs, most of them in Si and none a deep one in an oxide, this method's HSE06 missed by 0.09 eV on average and by at most 0.42, so close levels or spins may be in the wrong order, and 14 of the 60 came out metastable or at or beyond a band's edge. Against 18 measured binding energies HSE06 missed by 0.21 eV on average and by at most 0.74, nearly always binding too strongly. Other functionals' values weren't checked against measurements. Levels in wide-gap oxides and nitrides are probably less sure, since they move with the share of exact exchange. The large cell moved about 95% of r²SCAN's levels and bindings by 0.09 eV or less, though it tends to move a layered host's further. Searching 61 defects again, with three times the random moves, found a lower state in HSE06 for 5 of them, by 0.2 to 0.5 eV, and at 7 of 183 stable charges.", "definitions": "Each charge has the lowest sites, shape and spin that were found for it, so a level may join states on unlike sites. Levels are thermodynamic. Stable charges, structures and unlabelled values are HSE06's. A level at or just beyond an edge is of a localised state, and may lie inside the real gap, above all where HSE06's is too narrow. Another functional's values are for the same charges, from its own valence band, and may lie outside its own gap. They're left out where no such state was obtained in it, or its lowest isn't counted. A state isn't counted if a carrier has over 30% of its weight spread on the far half of the atoms, so shallow, hydrogen-like levels are missing, and such a donor or acceptor shows as charged across the gap. Nor is one in which the host breaks down at an extreme charge, by joining its anions with more holes than the parts bring or by further atoms leaving their sites, though most that have a milder charge's shape do count, as do most pairs with v_O at +2. Such states weren't searched in full. A state's energy is its cell's less the perfect cell's, with its electrons exchanged at the valence band's top and no reservoir for its atoms. Its nearest atoms are in Å from its middle. An atom's moment is the spin in its share of the cell, which can be a neighbour's dangling bond's. A small v is a vacancy.", "notes_with_values_in_HSE06_unless_they_name_another_method": [], "band_gap_eV": {"HSE06": 1.45, "r2SCAN": 1.1}, "stable_charges_in_HSE06": [1, 0], "charge_transition_levels": [{"transition": "(+1/0)", "above_valence_band_eV": {"HSE06": 1.25}, "below_conduction_band_in_HSE06_eV": 0.2}], "levels_at_or_just_beyond_an_edge_in_HSE06": [{"transition": "(0/-1)", "above_valence_band_eV": {"HSE06": 1.5}, "below_conduction_band_in_HSE06_eV": -0.05}], "states": [{"method": "HSE06", "charge": 1, "stable_for_fermi_levels_eV": [0.0, 1.25], "net_spin_μB": 0, "structure": "One Cl lies on a 3-fold site of Se, with 3 W at 2.45 Å.", "energy_eV": {"HSE06": 4390.653}, "of_which_Kumagai_Oba_correction_eV": 0.095, "nearest_atoms": ["Cl 0.00 0.00 0.00", "W 0.00 1.90 -1.55", "W 1.65 -0.95 -1.55", "W -1.65 -0.95 -1.55", "Se 0.00 0.00 -3.20", "Se 1.64 2.84 0.12", "Se 3.28 0.00 0.12", "Se 1.64 -2.84 0.12", "Se -1.64 2.84 0.12", "Se -3.28 0.00 0.12", "Se -1.64 -2.84 0.12"]}, {"method": "HSE06", "charge": 0, "stable_for_fermi_levels_eV": [1.25, 1.45], "net_spin_μB": 1, "structure": "One Cl lies on a 3-fold site of Se, with 3 W at 2.47 to 2.83 Å and 2 Se at 3.13 to 3.14 Å. Its largest moments, in μB, are 0.70 on W and 0.11 on Cl.", "energy_eV": {"HSE06": 4391.904}, "of_which_Kumagai_Oba_correction_eV": 0, "nearest_atoms": ["Cl 0.00 0.00 0.00", "W 1.63 -0.76 -1.68", "W -1.63 -0.76 -1.68", "W 0.00 2.16 -1.82", "Se 1.65 -2.67 -0.04", "Se -1.65 -2.67 -0.04", "Se 3.28 0.20 -0.04", "Se -3.28 0.20 -0.04", "Se 0.00 0.20 -3.34", "Se 1.61 3.02 -0.08", "Se -1.62 3.02 -0.08"]}, {"method": "HSE06", "charge": -1, "stable_for_fermi_levels_eV": null, "net_spin_μB": 0, "structure": "One Cl lies on a 3-fold site of Se, with 3 W at 2.52 Å.", "energy_eV": {"HSE06": 4393.399}, "of_which_Kumagai_Oba_correction_eV": 0.14}], "search": {"charges_tried": [-3, -2, -1, 0, 1, 2, 3], "r2SCAN_relaxations_in_the_small_cell": 297, "r2SCAN_relaxations_in_the_main_cell": 22, "HSE06_relaxations": 3}, "host_crystal": {"lattice": "measured (Schutte et al., Journal of Solid State Chemistry, 1987, doi:10.1016/0022-4596(87)90057-0), with the atoms relaxed in r²SCAN", "primitive_cell_Å": ["3.2820 0.0000 0.0000", "-1.6410 2.8423 0.0000", "0.0000 0.0000 12.9600"], "atoms_Å": ["W 0.0000 1.8949 3.2400", "W 1.6410 0.9474 9.7200", "Se 0.0000 1.8949 8.0526", "Se 1.6410 0.9474 4.9074", "Se 1.6410 0.9474 1.5726", "Se 0.0000 1.8949 11.3874"], "static_permittivity_in_r2SCAN_xx_yy_zz": [14.7, 14.7, 6.8], "supercells": {"small": {"atoms": 72, "nearest_image_Å": 11.4}, "main": {"atoms": 120, "nearest_image_Å": 13.1, "matrix": [[0, -4, 0], [1, 0, 1], [-5, -3, 0]], "k_point": [0.23, 0.27, 0.25]}, "large": {"atoms": 240, "nearest_image_Å": 18.3}}}, "run_times": ["search of many r²SCAN relaxations, four at a time, in the small cell, 7 runs (72 atoms): 834 to 3,627 s each on 16 vCPUs (AMD EPYC).", "r²SCAN relaxation, in the main cell, 23 runs: 88 to 477 s each on 8 vCPUs (AMD EPYC).", "HSE06 band edges, in the primitive cell (6 atoms): 15 s on 32 vCPUs (AMD EPYC).", "r²SCAN band edges, in the primitive cell, 2 runs (6 atoms): 6 to 10 s each on 32 vCPUs (AMD EPYC).", "HSE06 relaxation, in the main cell, 4 runs: 8 to 27 s each on one H100.", "r²SCAN relaxation, in the large cell, 4 runs: 6 to 13 s each on one H100."]}